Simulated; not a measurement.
{"formula": "K5H4Cl", "space_group": "R-3m", "property": "refractive index and optical absorption", "method": {"name": "r²SCAN by independent particles, moved to HSE06's gap, without excitons, local fields, phonons or spin–orbit coupling", "program": "dft", "known_error": "In our tests on 54 crystals with direct gaps over 1.2 eV, it missed the refractive index measured below the gap by 3% on average, while Abbe numbers were about a quarter too high, and absorption near the edge was often only half the measured."}, "notes": ["The onsets rest on HSE06's gap, which is too narrow in such halides, and leave out excitons, which lower a real edge and so take back part of that error. In our tests on five, that gap lay from 1.5 eV under the measured edge of absorption to 0.3 above it.", "Coordinates of k are in the reciprocal axes of the conventional cell.", "The remaining notes are on the crystal's structure and ground state.", "The gap in r²SCAN is typically 20 to 30% too narrow, by our tests."], "structure": {"cell": {"a": 4.107, "c": 50.393}, "sites": [["K", "3a", 0, 0, 0], ["K", "6c", 0, 0, 0.2055], ["K", "6c", 0, 0, 0.3972], ["H", "6c", 0, 0, 0.0958], ["H", "6c", 0, 0, 0.3014], ["Cl", "3b", 0, 0, 0.5]], "relaxed_in": "r²SCAN", "starting_structure": "a calculated one from the Alexandria database"}, "values": {"refractive_index_at_long_wavelengths": 1.57, "electronic_permittivity": 2.46, "refractive_index_at_589_nm": 1.61, "birefringence_at_long_wavelengths": 0.002, "birefringence_at_589_nm": 0.002, "abbe_number": 21, "onset_of_direct_absorption_at_1_per_μm_eV": 4.68, "onset_above_band_gap_eV": 0.0, "onset_of_direct_absorption_at_10_per_μm_eV": 4.73, "direct_absorption_at_589_nm_per_μm": 0, "efficiency_of_an_ideal_solar_cell_0.5_μm_thick_by_direct_absorption_percent": 0.0}, "ground_state": {"method": "r²SCAN", "program": "dft", "energy_above_hull_meV_per_atom": 10, "magnetic_order": "none"}, "notes_on_the_results": {"notes": ["Every transition is moved up by 0.61 eV, which makes the least direct gap 4.68 eV, as in HSE06. That is also its band gap.", "The transition across r²SCAN's least direct gap, at the zone-boundary point k = (0, 0.5, 1), is allowed: its Kane energy 2|p|²/m is 2.63 eV, as a mean over polarisations (3.5 across c and 0.82 along c).", "Up to 12 eV, the mean ε₂, smoothed by 0.1 eV, has peaks of 3.4 at 6.5 eV, 2.6 at 8.8 eV and 1.6 at 11.6 eV."]}, "run_times": {"this_property": ["HSE06 single point with band energies (10 atoms, 25 k-points, bands at 5 k-points): 12 s on 16 vCPUs (Intel Xeon).", "r²SCAN single point with independent-particle optics (10 atoms, 100 k-points, 74 bands, k·p interpolation between the k-points): 30 s on 4 vCPUs (Intel Xeon).", "r²SCAN single point with independent-particle optics (10 atoms, 100 k-points, 1 k-point for the optics, 24 empty bands): 11 s on 4 vCPUs (Intel Xeon).", "Together these used 5.9 vCPU-minutes."]}}